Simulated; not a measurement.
{"formula": "Tl2B12H12", "space_group": "Fm-3", "property": "relaxed structure and formation energy", "method": {"name": "r²SCAN", "program": "our DFT code", "known_error": "On compounds other than oxides and halides in our tests, it missed measured formation enthalpies by 0.06 eV per atom and volumes by 1.6% on average. Its competing phases and elements may have used any of our builds. Put on one zero, their energies agreed within 0.13 meV per atom in nine of ten, but about one magnetic run in fifty ended in another state."}, "notes": ["A learned potential took the relaxation's first steps, and DFT finished it. No distortion of lower symmetry was looked for, except any that an order of spins or orbitals brings, so the crystal may be unstable against one.", "The values with spin–orbit coupling rest on a further run, with no atom moved. All the others leave it out. In our tests on six compounds, our DFT code and VASP differed by 0.01 eV per atom on average in the coupling's effect on the formation energy.", "The hull is built from a list of measured and predicted phases of these elements, in the same method. Most of those were relaxed by a learned potential and then loosely by DFT, which in a few left the potential's cell as it was.", "Without spin–orbit coupling, which lowers free atoms of Tl, Pb, Bi and Po, the cohesive energy is too high.", "The formation energy leaves out zero-point energy, which matters with so much hydrogen.", "The formation energy is relative to hcp Tl, α-rhombohedral B and H₂ molecules.", "Our list of phases has no other structure of this formula, so none was compared.", "The gap in r²SCAN is typically 20 to 30% too narrow, by our tests.", "With spin–orbit coupling a gap in r²SCAN is usually too narrow, so it needn't be nearer the real one than the gap without."], "structure": {"cell": {"a": 10.707}, "sites": [["Tl", "8c", 0.25, 0.25, 0.25], ["B", "48h", 0, 0.0825, 0.1344], ["H", "48h", 0, 0.1399, 0.2306]], "relaxed_in": "r²SCAN", "before_relaxation": {"source": "a calculated one from the Materials Project", "space_group": "Fm-3", "cell": {"a": 10.663}, "sites": [["Tl", "8c", 0.25, 0.25, 0.25], ["B", "48h", 0, 0.0828, 0.1351], ["H", "48h", 0, 0.1399, 0.232]]}}, "values": {"formation_energy_eV_per_atom": -0.24, "energy_above_hull_meV_per_atom": 0, "cohesive_energy_eV_per_atom": 4.34, "band_gap_eV": 4.82, "gap_is_direct": false, "least_direct_gap_eV": 5.21, "density_g_per_cm3": 2.98, "volume_Å3_per_atom": 11.8, "magnetic_order": "none", "formation_energy_with_spin_orbit_eV_per_atom": -0.225, "band_gap_with_spin_orbit_eV": 4.15, "least_direct_gap_with_spin_orbit_eV": 4.51, "dimensions_of_bonding": 3, "is_polar": false, "nearest_neighbours_Å": {"B–H": 1.2, "Tl–H": 2.93}, "neighbours": {"Tl": "12 H at 2.93 Å [distorted TlH₁₂ icosahedron]", "B": "1 H at 1.20 Å and 5 B (1 at 1.77 and 4 at 1.78 Å)", "H": "1 B at 1.20 Å and 2 Tl at 2.93 Å"}, "lowest_mixture_of_other_formulas": [{"formula": "B14H16", "space_group": "C2/c", "share_of_atoms": 0.865, "formation_energy_eV_per_atom": -0.108, "structure_is_by_analogy": true}, {"formula": "Tl", "share_of_atoms": 0.077}, {"formula": "B", "share_of_atoms": 0.058}], "energy_above_that_mixture_meV_per_atom": -146}, "notes_on_the_results": {"notes": ["Through its 12 H, Tl shares edges with 6 Tl. That count leaves out B.", "The relaxed crystal is itself among the listed phases, one from the Materials Project, and the Materials Project or the COD lists a sample in its space group.", "No moments survive from a start with parallel spins.", "The band gap is indirect, from Γ to X. The least direct gap lies at X."]}, "run_times": {"relaxation_and_ground_state": ["Our DFT code, r²SCAN single point, 2 runs (26 atoms, 3×3×3 k-mesh): 6 s and 9 s (spin-polarised) on 4 vCPUs (AMD EPYC).", "Our DFT code, r²SCAN relaxation (26 atoms, 3×3×3 k-mesh, 6 steps): 11 s on 4 vCPUs (AMD EPYC).", "Our DFT code, r²SCAN relaxation (26 atoms, 5×5×5 k-mesh, 2 steps): 5 s on 16 vCPUs (AMD EPYC).", "Our DFT code, r²SCAN single point with band energies, 2 runs (26 atoms, 3×3×3 k-mesh): 4 s (bands at 6 k-points) and 8 s (bands at 19 k-points) on 4 vCPUs (AMD EPYC).", "Our DFT code, r²SCAN+SOC single point with band energies, 2 runs (26 atoms, 3×3×3 k-mesh): 6 s (bands at 6 k-points) and 11 s (with a search for the band edges over many further k-points) on 16 vCPUs (AMD EPYC).", "Together these used 8.4 vCPU-minutes."]}}